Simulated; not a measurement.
{"formula": "Ba8Sb3PI4", "space_group": "R-3m", "property": "electric field gradients and quadrupole couplings", "method": {"name": "r²SCAN+rVV10", "program": "dft", "known_error": "In our tests on 74 crystals, 83 quadrupole couplings of various elements lay typically 10% from the measured ones, and within 25% four times in five, though small ones can be far off."}, "notes": ["The gradients are for atoms at rest. Vzz is the tensor's principal value of largest size. A coupling is the size of eQVzz/h, for the isotope's tabulated quadrupole moment Q (Stone, IAEA, INDC(NDS)-0833, 2021). A site's number counts its element's sites in the structure's order.", "Spin–orbit coupling is left out, which can move the gradients at and beside Sb and I. In our tests it moved some heavy elements' by next to nothing, and Bi's in Bi₂Se₃ by over half.", "The remaining notes are on the crystal's structure and ground state.", "Without spin–orbit coupling, a narrow gap in r²SCAN+rVV10 of a compound of Sb, Te, Hg or Tl can be too wide as well as too narrow.", "With spin–orbit coupling a gap in r²SCAN+rVV10 is usually too narrow, so it needn't be nearer the real one than the gap without."], "values": {"sites": {"Ba1": {"Vzz_1e21_V_per_m2": 3.54, "asymmetry": 0.0, "isotope": "137Ba", "quadrupole_coupling_size_MHz": 20.2, "highest_NQR_line_MHz": 10.1}, "Ba2": {"Vzz_1e21_V_per_m2": 3.83, "asymmetry": 0.25, "isotope": "137Ba", "quadrupole_coupling_size_MHz": 21.9, "highest_NQR_line_MHz": 11.0}, "Sb": {"Vzz_1e21_V_per_m2": 4.67, "asymmetry": 0.46, "isotope": "121Sb", "quadrupole_coupling_size_MHz": 61.3, "highest_NQR_line_MHz": 17.7}, "P": {"Vzz_1e21_V_per_m2": 1.28, "asymmetry": 0.0}, "I1": {"Vzz_1e21_V_per_m2": -4.53, "asymmetry": 0.0, "Vzz_axis": "along c", "isotope": "127I", "quadrupole_coupling_size_MHz": 75.4, "highest_NQR_line_MHz": 22.6}, "I2": {"Vzz_1e21_V_per_m2": 3.18, "asymmetry": 0.6, "Vzz_axis": "at 53° to its shortest bond (to Ba)", "isotope": "127I", "quadrupole_coupling_size_MHz": 52.8, "highest_NQR_line_MHz": 14.9}}}, "structure": {"cell": {"a": 9.94, "c": 24.642}, "sites": [["Ba", "6c", 0, 0, 0.2398], ["Ba", "18h", 0.1603, 0.8397, 0.5706], ["Sb", "9d", 0.5, 0, 0.5], ["P", "3b", 0, 0, 0.5], ["I", "3a", 0, 0, 0], ["I", "9e", 0.5, 0, 0]], "relaxed_in": "r²SCAN+rVV10", "starting_structure": "a calculated one from the Alexandria database"}, "ground_state": {"method": "r²SCAN+rVV10", "program": "dft", "energy_above_hull_meV_per_atom": 10, "magnetic_order": "none"}, "notes_on_the_results": {"notes": ["By Löwdin's projections, I1's p orbital along the axis of Vzz holds 1.79 electrons, and the two across it 1.80 each on average; I2's p orbital along the axis of Vzz holds 1.78 electrons, and the two across it 1.78 each on average. These counts move charge from anions to cations, so they compare only between sites with like neighbours, and to about 0.03 electron. In our tests an imbalance of under 0.2 electron followed the gradient poorly."]}, "run_times": {"this_property": ["r²SCAN+rVV10 single point with electric field gradients (16 atoms, 4×4×4 k-mesh): 47 s on 4 vCPUs (Intel Xeon).", "r²SCAN+rVV10 single point (16 atoms, 4×4×4 k-mesh): 63 s on 4 vCPUs (Intel Xeon).", "Together these used 7.3 vCPU-minutes."]}}